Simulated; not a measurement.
{"formula": "TlGa3I4", "space_group": "Cmmm", "property": "refractive index and optical absorption", "method": {"name": "r²SCAN+rVV10 by independent particles, moved to HSE06's gap, without excitons, local fields, phonons or spin–orbit coupling", "program": "dft", "known_error": "In our tests on 54 crystals with direct gaps over 1.2 eV, it missed the refractive index measured below the gap by 3% on average, while Abbe numbers were about a quarter too high, and absorption near the edge was often only half the measured."}, "notes": ["If p, d or f levels of Tl and I form a band edge, spin–orbit coupling mixes them, which can brighten a weak or forbidden transition, though not one that parity forbids.", "The onsets share the error of HSE06's gap. In our tests on ten halides of Tl or Pb, HSE06 without spin–orbit coupling missed the measured gap by 0.3 eV on average, either way.", "In our tests on five halides of Tl or Pb, HSE06's gap with the coupling was 0.4 to 1.0 eV narrower than the measured one.", "Coordinates of k are in the reciprocal axes of the conventional cell.", "The remaining notes are on the crystal's structure and ground state.", "Without spin–orbit coupling, the gap in r²SCAN+rVV10 of a halide of Tl or Pb is typically about 10% too narrow.", "With spin–orbit coupling a gap in r²SCAN+rVV10 is usually too narrow, so it needn't be nearer the real one than the gap without."], "caution": "Some of these results are doubtful; see the notes after them.", "structure": {"cell": {"a": 9.4, "b": 13.246, "c": 4.665}, "sites": [["Tl", "2a", 0, 0, 0], ["Ga", "2b", 0.5, 0, 0], ["Ga", "4f", 0.25, 0.25, 0.5], ["I", "4h", 0.264, 0, 0.5], ["I", "4i", 0, 0.2568, 0]], "relaxed_in": "r²SCAN+rVV10", "starting_structure": "a calculated one from the Alexandria database"}, "values": {"refractive_index_at_long_wavelengths": 2.72, "electronic_permittivity": 7.42, "refractive_index_at_589_nm": 3.14, "refractive_index_at_589_nm_by_polarisation": {"along a": 3.15, "along b": 3.15, "along c": 3.14}, "birefringence_at_long_wavelengths": 0.008, "birefringence_at_589_nm": 0.011, "abbe_number": null, "onset_of_direct_absorption_at_1_per_μm_eV": 2.12, "onset_above_band_gap_eV": 0.26, "onset_of_direct_absorption_at_10_per_μm_eV": 2.89, "direct_absorption_at_589_nm_per_μm": 0.92, "efficiency_of_an_ideal_solar_cell_0.5_μm_thick_by_direct_absorption_percent": 18.1}, "ground_state": {"method": "r²SCAN+rVV10", "program": "dft", "energy_above_hull_meV_per_atom": 126, "magnetic_order": "none"}, "notes_on_the_results": {"notes": ["Every transition is moved up by 0.32 eV, which makes the least direct gap 1.85 eV, as in HSE06. That is also its band gap.", "The transition across r²SCAN+rVV10's least direct gap, at the zone-boundary point k = (0, 1, 0.5), is weak: its Kane energy 2|p|²/m is 0.13 eV, as a mean over polarisations (0.00 along a, 0.40 along b and 0.00 along c). The first transition at that point whose mean Kane energy is 1 eV or more lies 0.21 eV higher.", "The polarisations' onsets lie close together: their spread, from where one reaches 1 per μm to where all do, is 0.03 eV.", "Up to 9 eV, the mean ε₂, smoothed by 0.1 eV, has peaks of 16 at 4.1 eV and 3.9 at 8.2 eV.", "Light of 589 nm lies above the direct gap, so the index there is the real part of a complex one, which we haven't tested and which can change fast with the wavelength. The mean index rises by 0.3699 from 656 to 486 nm, for an Abbe number of 5.8, which doesn't count, since the crystal absorbs at or near those wavelengths.", "Sunlight (AM1.5G) offers 18.1 mA/cm² above the band gap of 1.85 eV, of which a film 500 nm thick on a mirror, with no reflection at its front, absorbs 12.7. With only the radiative loss of a perfect absorber with that gap, a film's efficiency would be 18.1%.", "Spin–orbit coupling, which is left out, narrows the least direct gap by 0.16 eV, and may move the onsets by as much. The absorption at 589 nm could then be much stronger."]}, "run_times": {"this_property": ["HSE06 single point with band energies (8 atoms, 45 k-points, bands at 1 k-point): 8 s on 16 vCPUs (AMD EPYC).", "r²SCAN+rVV10 single point with independent-particle optics (8 atoms, 54 k-points, 110 bands, k·p interpolation between the k-points): 35 s on 4 vCPUs (AMD EPYC).", "r²SCAN+rVV10 single point with independent-particle optics (8 atoms, 54 k-points, 1 k-point for the optics, 17 empty bands): 17 s on 4 vCPUs (AMD EPYC).", "Together these used 5.6 vCPU-minutes."]}}